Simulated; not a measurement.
{"step": "SiH2OCH3* → SiHOCH3* + H*", "face": "NbSi₂(10-12)", "about": "Part of a network of reactions for the thermal atomic layer deposition of NbSi2 on itself. The slab was cut from the crystal at rev-vdW-DF2's lattice (a = 4.810, c = 6.607 Å), and is 7.6 Å thick, with its lowest 52% of atoms held and Si outermost. In rev-vdW-DF2 it had the lowest surface energy, by only 1 to 3%, of 24 endings of 6 low-index faces that aren't polar, each in its smallest cell, at chemical potentials midway between those of the film's equilibria with its two neighbouring solids. In rev-vdW-DF2's tests of this slab with Cl, CO and an adatom, a finer k-mesh than the energies' moved an energy of adsorption by up to 0.006 eV (0.5%), a wider cell (where the site was the same) by 0.01 eV (1.0%), and more held layers by 0.03 eV (2.5%), where the percentages are of those energies' mean size.", "method": "Plane-wave PAW DFT in our DFT code. rev-vdW-DF2 made the structures and vibrations, from starts that learned potentials proposed, and r²SCAN+rVV10, optB88-vdW and RPBE are single points on those structures. optB88-vdW is close kin to rev-vdW-DF2, so their agreement shows little, and RPBE has no dispersion, so it binds large fragments too weakly. A star marks what is adsorbed. Each fragment is alone in its cell on a clean face, where a film that grows is crowded and rough. Energies are electronic, with no zero-point energy unless they say so. The slab is Nb27Si60, with its lowest 45 atoms held, in a cell of 1.53 nm² by 25 Å, with a dipole correction. Its k-mesh is 2×2 shifted for structures and 3×3 shifted for energies, which are extrapolated from a Gaussian smearing of 0.2 eV. Each energy had a search for lower electronic states. rev-vdW-DF2's also tested for a magnet, and the other methods have spin only where it found one. Wavenumbers are with the slab held still, so by the reduced mass the stretch of a bond to one of its atoms is too low, by up to about half where that atom is much the lighter. Reactants and products are each at their lowest found, and apart, from runs that aren't among those timed here. Atoms count as bonded within 1.22 times the sum of their covalent radii plus 0.1 Å, and hollows of different stacking aren't told apart.", "search": "The learned potential PET-MAD began 18 scans and 40 guesses with the bonds half made, and refined the lowest, which it also tried at 24 other places. Another learned potential climbed from 32 copies of the lowest tops. DFT tried 5 of the lowest paths, and a lower one may exist. Moves between sites and conformers are taken to be faster than the step. One calculator jumped between all these structures, which is the likely cause of any warning on its trajectory's energy.", "known_errors": ["Against 15 barriers of small molecules on Ru, Rh, Ir and NiAl, derived from measurements (three are those of functionals that match molecular beams, one of them RPBE), the mean absolute error was 0.41 eV (46% of the mean size) in rev-vdW-DF2, 0.50 (55%) in r²SCAN+rVV10, 0.35 (39%) in optB88-vdW and 0.16 (18%) in RPBE. On average rev-vdW-DF2 put the 7 from the gas 0.56 eV (77%) too low, the 5 splittings on the surface 0.29 eV (31%) too low and the 3 recombinations 0.28 eV (22%) too high. In rev-vdW-DF2, 29 differences between them of over 0.2 eV (0.87 on average) were 58% off, and 86% had the right sign. So rev-vdW-DF2 missed our pass mark (0.2 eV and 25%, with differences under 50% off and 85% right in sign). RPBE met it. Trends between faces are barely tested. No measured case had a halogen, a precursor or a large ligand, or was on Mo or a silicide.", "A random 162 steps were searched again on PET-MAD alone, about three times as hard and from another seed. In rev-vdW-DF2 its top was over 0.1 eV lower (about 14% of a typical barrier) in 24, and that much higher in 11. Only 10 of the lower ones were converged saddles that lead to the products, and those were at most 0.5 eV lower.", "As a test of the program alone, VASP made r²SCAN+rVV10 single points on the same structures for 1099 steps of smaller fragments without spin. Its barriers differed from our DFT code's by a mean 0.004 eV (0.6% of their mean size), and by at most 0.03."], "outcome": "The top is a saddle that was converged on DFT's forces, with a negative curvature along its mode. DFT relaxations from its two sides gave the structures before and after it. Those could stop at 0.05 eV/Å, so either may be a shelf and no true minimum.", "top_above_the_reactants_eV": {"rev-vdW-DF2": 0.35, "r²SCAN+rVV10": 0.41, "optB88-vdW": 0.38, "RPBE": 0.39, "range": "0.06 eV, 16% of their mean size (0.06 eV without RPBE)"}, "reaction_energy_eV": {"rev-vdW-DF2": -0.22, "r²SCAN+rVV10": -0.27, "optB88-vdW": -0.17, "RPBE": -0.29, "range": "0.12 eV, 51% of their mean size (0.10 eV without RPBE)", "signs": "agree"}, "rates": {"about": "By transition-state theory, at kT/h over the highest in free energy of the top and the two sides, with no tunnelling, diffusion or count of equivalent paths. Where two fragments meet, a constant is per site, and is to be multiplied by both coverages. The adsorbate's atoms vibrate harmonically on a rigid slab, with imaginary modes and those under 50 cm⁻¹ raised to that, which understates the entropy of what is loosely bound.", "°C": [200, 300, 400], "forward": {"rev-vdW-DF2_zero_point_change_to_the_top_eV": -0.09, "rev-vdW-DF2_prefactor_over_the_top_at_300_°C_per_s": "1.3e+13", "log10_rate_constant_per_s": {"rev-vdW-DF2": [10.3, 10.9, 11.3], "r²SCAN+rVV10": [9.6, 10.3, 10.8], "optB88-vdW": [10.0, 10.6, 11.0], "RPBE": [9.8, 10.5, 10.9], "range": [0.7, 0.6, 0.5], "range_without_RPBE": [0.7, 0.6, 0.5]}}, "backward": {"rev-vdW-DF2_zero_point_change_to_the_top_eV": -0.05, "rev-vdW-DF2_prefactor_over_the_top_at_300_°C_per_s": "2.1e+12", "log10_rate_constant_per_s": {"rev-vdW-DF2": [6.8, 7.8, 8.5], "r²SCAN+rVV10": [5.5, 6.7, 7.6], "optB88-vdW": [6.9, 7.9, 8.6], "RPBE": [5.5, 6.7, 7.6], "range": [1.4, 1.2, 1.0], "range_without_RPBE": [1.4, 1.2, 1.0]}}}, "in_rev-vdW-DF2": {"apart": {"SiH2OCH3*": "O to 1 Si; Si to 2 Nb and 1 Si; H to 1 Nb", "SiHOCH3*": "Si to 2 Nb and 1 Si; H to 1 Nb", "H*": "H to 1 Nb and 1 Si"}, "along_the_path": {"before": {"eV_against_the_top_on_the_structures_mesh": -0.34, "parting_Si6–H7_Å": 1.63, "bonded": "O to 1 Si; Si to 2 Nb and 1 Si; H to 1 Nb"}, "top": {"eV_against_the_top_on_the_structures_mesh": 0.0, "parting_Si6–H7_Å": 2.31, "bonded": "O to 1 Si; Si to 2 Nb and 1 Si; H to 1 Nb"}, "after": {"eV_against_the_top_on_the_structures_mesh": -0.1, "parting_Si6–H7_Å": 2.9, "bonded": "O to 1 Si; Si to 2 Nb and 1 Si; H to 2 Nb"}}, "at_the_top": {"bonds_to_the_slab_Å": {"O5–Si(s)": [1.82], "Si6–Nb(s)": [2.58, 2.62], "Si6–Si(s)": [2.79], "H7–Nb(s)": [1.89]}, "own_bonds_Å": {"C1–H2": 1.1, "C1–H3": 1.1, "C1–H4": 1.1, "C1–O5": 1.45, "O5–Si6": 1.87, "Si6–H8": 1.5}, "bader_charge_e": -0.93, "bader_charges_e": {"C1": 0.42, "H2": 0.04, "H3": 0.04, "H4": 0.04, "O5": -1.43, "Si6": 0.96, "H7": -0.37, "H8": -0.65}, "work_function_eV": {"clean": 4.98, "with_it": 4.48}, "d_band_centre_of_the_bonded_atoms_when_clean_eV": 0.6, "largest_move_of_a_slab_atom_Å": 1.12, "wavenumbers_cm-1": "579i 89 101 120 181 200 254 288 391 421 517 532 808 938 1124 1149 1406 1426 1437 1447 2080 2945 3029 3050", "structure_Å": "C1 0.00 0.00 2.52; H2 0.11 0.67 3.38; H3 0.95 -0.50 2.29; H4 -0.78 -0.75 2.71; O5 -0.42 0.81 1.39; Si6 0.59 2.19 0.63; H7 1.98 0.37 0.30; H8 0.73 2.94 1.93; Si(s) -1.23 0.22 -0.13; Nb(s) -0.83 2.65 -1.53; Nb(s) 2.32 1.51 -1.16"}}, "doubts": ["Some of these results are doubtful; see the notes after them."], "notes_on_the_results": {"doubts": ["SiH2OCH3* moves an atom of the slab by 1.21 Å, so it doesn't simply lie on the face as that was cut.", "SiHOCH3* moves an atom of the slab by 1.12 Å, so it doesn't simply lie on the face as that was cut.", "The top moves an atom of the slab by 1.12 Å, so it doesn't simply lie on the face as that was cut."]}, "run_times": ["a search for a fragment's poses with the learned potential PET-MAD (95 atoms): 493 s on 16 vCPUs (AMD EPYC).", "a search for a step's saddles with the learned potential PET-MAD (95 atoms): 648 s on 16 vCPUs (Intel Xeon).", "rev-vdW-DF2 search for a saddle and its ends in our DFT code, with the learned potential PET-MAD choosing the steps, 2 runs (95 atoms): 307 to 1,094 s each on 16 vCPUs (AMD EPYC).", "rev-vdW-DF2 relaxation of a slab in our DFT code (87 atoms): 33 s on 16 vCPUs (AMD EPYC).", "rev-vdW-DF2 single point on a slab in our DFT code, with a search for lower electronic states, 3 runs (87 to 95 atoms): 16 to 224 s each on 16 vCPUs (AMD EPYC).", "r²SCAN+rVV10 single point on a slab in our DFT code, with a search for lower electronic states, 2 runs (87 to 95 atoms): 89 to 441 s each on 16 vCPUs (AMD EPYC, Intel Xeon).", "optB88-vdW single point on a slab in our DFT code, with a search for lower electronic states, 2 runs (87 to 95 atoms): 48 to 82 s each on 16 vCPUs (AMD EPYC, Intel Xeon).", "RPBE single point on a slab in our DFT code, with a search for lower electronic states, 2 runs (87 to 95 atoms): 24 to 36 s each on 16 vCPUs (AMD EPYC).", "searches for saddles and their ends with a learned potential, and not DFT (95 atoms): 18 s on one shared H100.", "rev-vdW-DF2 force constants of an adsorbate by finite differences in our DFT code, 2 runs (95 atoms): 309 to 881 s each on 16 vCPUs (AMD EPYC)."]}